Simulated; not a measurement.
{"formula": "BaCrAsO6", "space_group": "P312", "property": "electric field gradients and quadrupole couplings", "method": {"name": "r²SCAN+U (U = 1 eV on Cr)", "program": "dft", "known_error": "In our tests on 74 crystals, none a known magnet or with a U, 83 quadrupole couplings lay typically 10% from the measured ones, but small ones can be far off, and in four salts with nearly degenerate d orbitals Fe's Mössbauer splittings were mostly 1.6 to 3 times too large."}, "notes": ["The gradients are for atoms at rest. Vzz is the tensor's principal value of largest size. A coupling is the size of eQVzz/h, for the isotope's tabulated quadrupole moment Q (Stone, IAEA, INDC(NDS)-0833, 2021).", "The gradients are those of the magnetic state, whose order, uneven filling of the orbitals or slight distortion can give a site a gradient or an asymmetry that the structure's symmetry forbids. Where it makes a site's atoms differ, the largest is given. An NQR line leaves out the hyperfine field of that order, which would split it.", "The remaining notes are on the crystal's structure and ground state.", "In our tests on oxides, the gap in r²SCAN with a U missed measured ones by 0.5 eV on average, and was about as often too wide as too narrow.", "r²SCAN+U can choose the wrong magnetic order, or give one to a crystal that really has none."], "caution": "The crystal's structure or ground state is in some doubt; see the notes after the results.", "values": {"sites": {"Ba": {"Vzz_1e21_V_per_m2": -9.24, "asymmetry": 0.0, "isotope": "137Ba", "quadrupole_coupling_size_MHz": 52.8, "highest_NQR_line_MHz": 26.4}, "Cr": {"Vzz_1e21_V_per_m2": -11.3, "asymmetry": 0.02, "isotope": "53Cr", "quadrupole_coupling_size_MHz": 40.8, "highest_NQR_line_MHz": 20.4}, "As": {"Vzz_1e21_V_per_m2": -0.34, "asymmetry": 0.24, "Vzz_axis": "along c", "isotope": "75As", "quadrupole_coupling_size_MHz": 2.58, "highest_NQR_line_MHz": 1.3}, "O": {"Vzz_1e21_V_per_m2": 6.94, "asymmetry": 0.64, "isotope": "17O", "quadrupole_coupling_size_MHz": 4.3, "highest_NQR_line_MHz": 1.21}}}, "structure": {"cell": {"a": 4.968, "c": 5.719}, "sites": [["Ba", "1a", 0, 0, 0], ["Cr", "1d", "1/3", "2/3", 0.5], ["As", "1f", "2/3", "1/3", 0.5], ["O", "6l", 0.407, 0.0038, 0.6858]], "relaxed_in": "r²SCAN+U (U = 1 eV on Cr)", "starting_structure": "a calculated one from the Alexandria database"}, "ground_state": {"method": "r²SCAN+U", "program": "dft", "energy_above_hull_meV_per_atom": 120, "magnetic_order": "antiferromagnetic"}, "notes_on_the_results": {"notes": ["By Löwdin's projections, As's p orbital along the axis of Vzz holds 0.65 electrons, and the two across it 0.66 each on average. These counts move charge from anions to cations, so they compare only between sites with like neighbours, and to about 0.03 electron. In our tests an imbalance of under 0.2 electron followed the gradient poorly.", "The remaining notes are on the crystal's structure and ground state.", "The electrons with a U may settle in several states, and this is the lowest that a search found in this cell."]}, "run_times": {"this_property": ["r²SCAN+U single point with electric field gradients (18 atoms, 256 k-points, spin-polarised): 84 s on 16 vCPUs (AMD EPYC).", "r²SCAN+U single point (18 atoms, 256 k-points, spin-polarised): 1.9 min on 16 vCPUs (AMD EPYC).", "Together these used 53 vCPU-minutes."]}}